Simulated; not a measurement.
{"formula": "TaBrCl4", "space_group": "P-1", "property": "effective masses", "method": {"name": "r²SCAN+rVV10 without spin–orbit coupling or phonons, as the bare bands' conductivity masses, averaged over each edge's carriers at 300 K", "program": "The DFT code and BoltzTraP2 26.3.1"}, "notes": ["A carrier's mass is the harmonic mean over directions.", "The distance to the next band is the least at one k-point, among the states within 0.1 eV of the edge.", "Spin–orbit coupling on its heavy atoms can change the masses markedly.", "Values are capped at 50 mₑ. A heavier mass is only rough, and the interpolation's noise can make it far too light.", "Coordinates of k are in the reciprocal axes of the conventional cell.", "The remaining notes are on the crystal's structure and ground state.", "In a crystal of molecules, the gap in r²SCAN+rVV10 was typically 35 to 45% narrower than by G₀W₀ in our tests."], "structure": {"cell": {"a": 6.179, "b": 6.762, "c": 9.275, "alpha": 108.75, "beta": 90.9, "gamma": 115.63}, "sites": [["Ta", "2i", 0.1104, 0.2262, 0.2285], ["Br", "2i", 0.2611, 0.1923, 0.9534], ["Cl", "2i", 0.0727, 0.8114, 0.5655], ["Cl", "2i", 0.1116, 0.6118, 0.8459], ["Cl", "2i", 0.3056, 0.0097, 0.2507], ["Cl", "2i", 0.4482, 0.5778, 0.3387]], "relaxed_in": "r²SCAN+rVV10", "starting_structure": "a calculated one from the Open Quantum Materials Database"}, "values": {"electron_mass_mₑ": 6.1, "electron_masses_by_direction_mₑ": {"at 10° from the normal to the ab plane": 2.8, "at 9° from the normal to the bc plane": 10, "at 12° from b": 27}, "electron_density_of_states_mass_mₑ": 9.7, "effective_density_of_conduction_states_at_300_K_per_cm3": 7.6e+20, "conduction_bottom_at": "near k = (0.14, 0.33, −0.35)", "distance_to_the_next_conduction_band_eV": 0.06, "hole_mass_mₑ": 11, "hole_masses_by_direction_mₑ": {"along b": 4.7, "at 19° from the normal to the bc plane": 18, "at 9° from the normal to the ab plane": "over 50"}, "hole_density_of_states_mass_mₑ": 12, "effective_density_of_valence_states_at_300_K_per_cm3": 1.1e+21, "valence_top_at": "zone-boundary point k = (0.5, 0, −0.5)", "distance_to_the_next_valence_band_eV": 0.0}, "ground_state": {"method": "r²SCAN+rVV10", "program": "dft", "energy_above_hull_meV_per_atom": 2, "magnetic_order": "none"}, "notes_on_the_results": {"notes": ["Holes, whose edge lies at the zone-boundary point k = (0.5, 0, −0.5): 4.67 mₑ along b, 18.5 at 19° from the normal to the bc plane and 83 at 9° from the normal to the ab plane, with a harmonic mean of 10.7. Their density-of-states mass, with all bands and valleys, is 12.3 mₑ. At the edge's own wavevector, the next band lies 0.27 eV lower. Among the states within 0.1 eV of the edge, that vertical distance falls to zero."], "on_the_method": {"known_error": "We have no test on crystals of molecules or on bands as narrow as its electrons' and holes', whose masses depend strongly on the functional, and whose real carriers often hop as small polarons."}}, "run_times": {"this_property": ["r²SCAN+rVV10 single point with band energies, 5 runs (12 atoms, 32 k-points): from 15 s (bands at 85 k-points) to 26 s (bands at 320 k-points) on 16 vCPUs (Intel Xeon), summing to 1.8 min.", "r²SCAN+rVV10 single point with band energies (12 atoms, 32 k-points, bands at 1 k-point): 11 s on 4 vCPUs (Intel Xeon).", "BoltzTraP2, band interpolation and Boltzmann transport (12 atoms, 10 bands, 623 irreducible k-points): 7 s on 4 vCPUs (Intel Xeon).", "Together these used 29 vCPU-minutes."]}}